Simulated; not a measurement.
{"formula": "Li2CdSnS4", "space_group": "Pmn2_1", "property": "point defect", "of": {"defect": "Li vacancy"}, "method": {"name": "HSE06 supercell at one k-point, with the atoms held where r²SCAN left them after a search in PBEsol, and corrected for its size", "program": "VASP 6.6.1, with our DFT code for the band gap and the permittivities, and pydefect 0.10.1 for the correction", "known_error": "This sort of defect wasn't checked systematically, but donors' levels deeper than 0.1 eV were 0.3 eV from measured ones on average, and anion vacancies' 0.5 eV; it binds localised holes less deeply than our study in r²SCAN, by up to 2 eV in the widest gaps."}, "notes": ["Charges from +3 to −1 were calculated, in a supercell of 48 atoms whose images lie 9.6 Å apart. There, at one mean-value k-point, away from Γ, VASP relaxed 15 defect structures with PBEsol, and then, with r²SCAN, the best at each charge that the defect held. A relaxation stops, often at its first step in the second functional, once it is predicted to gain under 4 meV more in the first or 8 meV in the second, and that gain is counted. One that runs out of steps may have up to 50 meV left. The size correction (after Kumagai and Oba) uses a static permittivity of 6.5 to 8.2 by axis.", "Only the nearest neighbours are listed, so longer bonds may be left out.", "The remaining notes are on the crystal's structure and ground state.", "The gap in r²SCAN is typically 20 to 30% too narrow, by our tests."], "caution": "Some of these results are doubtful; see the notes after them.", "structure": {"cell": {"a": 8, "b": 6.988, "c": 6.536}, "sites": [["Li", "4b", 0.2482, 0.1684, 0], ["Cd", "2a", 0, 0.3419, 0.5], ["Sn", "2a", 0, 0.6698, 0.9977], ["S", "2a", 0, 0.3424, 0.1089], ["S", "2a", 0, 0.6847, 0.63], ["S", "4b", 0.2408, 0.8375, 0.1257]], "relaxed_in": "r²SCAN", "starting_structure": "a measured one from the Crystallography Open Database"}, "values": {"host_band_gap_eV": 3.07, "stable_charges": [3, 1, -1], "further_charges_may_be_stable": true, "transition_levels": [{"charges": "+3/+1", "above_valence_band_eV": 0.41, "below_conduction_band_eV": 2.66}, {"charges": "+1/-1", "above_valence_band_eV": 0.65, "below_conduction_band_eV": 2.42}]}, "ground_state": {"method": "r²SCAN", "program": "our DFT code", "energy_above_hull_meV_per_atom": 0, "magnetic_order": "none"}, "notes_on_the_results": {"notes": ["VASP then ran HSE06 on six of the defect's structures and on the perfect cell, with the atoms held. Those are the states that were stable in r²SCAN or might become so, and the hybrid hasn't tested any other charge. The valence-band top is the perfect cell's highest level, moved by r²SCAN's step from its k-point to the true top, and the gap of 3.1 eV is HSE06's by our DFT code. These values leave out spin–orbit coupling, which narrows the ground state's gap by 0.02 eV.", "As the Fermi level rises through the gap, the defect's charge goes from +3 to +1, then −1. (+3/+1) lies 0.41 eV above the valence-band top and 2.66 eV below the conduction-band bottom. It takes more than one electron at once, but there the charge +2 lies 0.10 eV higher, so near that a negative U isn't shown. (+1/−1) lies 0.65 eV above the valence-band top and 2.42 eV below the conduction-band bottom. It takes more than one electron at once, but there the charge 0 lies 0.04 eV higher, so near that a negative U isn't shown.", "Counting from the valence-band top, the study from r²SCAN's energies, in the same gap, has (+3/0) unsettled at 0.27 eV; (0/−1) at 1.03 eV. That study's energy at a charge of 0 isn't plain r²SCAN's, whose self-interaction tends to spread a carrier. The trapped hole's energy is taken from its orbital, as calculated in the same structure without that carrier.", "At a charge of −1, its 4 nearest S (at first 2.42 to 2.45 Å away) move about 0.1 Å inwards. At a charge of +1, one S atom nearby moves 1.4 Å towards the site, and then has 1 S at 2.08 Å. At a charge of +3, one S atom nearby moves 2.2 Å, and then has 1 S at 2.01 Å, and 3 atoms have between them formed 2 S–S bonds of 2.01 to 2.16 Å.", "With self-interaction taken out, the study in r²SCAN traps a hole 1.03 eV from the valence-band top, at a charge of 0. Methods can differ by half an eV or more on such a carrier, even on one structure.", "The study in r²SCAN has these doubts, which the hybrid hasn't tested. With the Fermi level at the valence-band top, Sn on Li's site and a distant vacancy of Sn together cost 2.8 eV less, so there this vacancy may turn into such a pair.", "HSE06 often makes so wide a gap too narrow, by a few tenths of an eV or, in the widest, by over 2 eV, so levels may lie further from one edge or both than is given, and one just inside the true gap may be missed."]}, "run_times": {"this_property": ["Our DFT code, r²SCAN single point (16 atoms, 36 k-points): 12 s on 4 vCPUs (Intel Xeon 6975P-C).", "Our DFT code, HSE06 single point (16 atoms, 36 k-points): 82 s on 16 vCPUs (AMD EPYC).", "Our DFT code, r²SCAN single point with band energies (16 atoms, 54 k-points, bands at 4 k-points): 20 s on 4 vCPUs (AMD EPYC).", "Our DFT code, r²SCAN DFPT Γ-point phonons, permittivity and Born charges with their ground state (16 atoms, 48 k-points, further k-points of its own for the field's response): 93 s on 16 vCPUs (Intel Xeon).", "pydefect, finite-size charge corrections, 29 runs: 2 to 4 s each on 4 vCPUs, summing to 68 s.", "Its runs, timed or not, include those on the perfect crystal, and the semilocal search for the defect's structures."]}}